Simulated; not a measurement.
{"formula": "Ag5BiSe6", "space_group": "C2/m", "property": "optical response and colour of a metal", "method": {"name": "r²SCAN", "program": "dft", "known_error": "In our tests on 21 metals, its reflectance near 633 nm missed the measured one by 4 percentage points in the median, but by 19 to 28 in copper, TiN and AuAl₂, and in an earlier test by 38 in VN."}, "notes": ["The spectrum is that of independent particles, without local fields or spin–orbit coupling. The free electrons' damping isn't calculated, but taken as 0.1 eV. The transitions between bands are smeared by 0.1 eV, and their lifetimes, which would smooth peaks and dips, are left out.", "A reflectance is a flat surface's at normal incidence, and the colour is that of its mirror reflection in daylight. They and ε are means over polarisations. The film is free-standing and has that mean ε, and the sunlight is AM1.5G. The sphere is far smaller than the wavelength, and a value for a range is a mean over photon energy. The dip is the lowest clear local minimum from 390 to 750 nm, and its place is only rough.", "r²SCAN puts the filled d bands of Ag too high, so any transitions from them begin too low, in a true metal by some tenths of an eV.", "The lowest plasmon is taken as the first energy at which ε₁ rises through zero with an ε₂ under 2, or under 5 if that zero is sharp. The strongest peak of energy loss can lie far higher."], "structure": {"cell": {"a": 7.2, "b": 11.656, "c": 7.088, "beta": 113.4}, "sites": [["Ag", "2a", 0, 0, 0], ["Ag", "4g", 0, 0.3346, 0], ["Ag", "4h", 0, 0.1634, 0.5], ["Bi", "2d", 0, 0.5, 0.5], ["Se", "4i", 0.2829, 0, 0.768], ["Se", "8j", 0.1937, 0.1666, 0.2549]], "relaxed_in": "r²SCAN", "starting_structure": "a calculated one from the Alexandria database"}, "values": {"unscreened_plasma_energy_of_free_electrons_eV": 3.12, "least_unscreened_plasma_energy_over_polarisations_eV": 1.75, "polarisation_of_plasmon_and_onset": "in the direction in which the crystal conducts best", "lowest_plasmon_eV": 2.18, "interband_onset_eV": null, "width_of_clear_window_above_plasmon_eV": 0.0, "reflectance_percent": {"450 nm": 36, "550 nm": 30, "633 nm": 48, "650 nm": 51}, "permittivity_at_633_nm": {"ε1": -0.82, "ε2": 6.9}, "dip_in_reflectance": {"wavelength_nm": 560, "reflectance_percent": 30}, "interband_ε2": {"0.5 eV": 73, "0.75 eV": 41, "1 eV": 23, "1.25 eV": 16, "1.5 eV": 9.8, "2 eV": 6.6, "3 eV": 11, "5 eV": 6.5}, "plasmonic_quality_−ε1/ε2_at_633_nm": 0.12, "colour_CIELAB": {"L*": 65, "a*": 12, "b*": -2, "C*": 12}, "sunlight_absorbed_by_an_opaque_piece_percent": 47, "daylight_through_a_10_nm_film_percent": 53, "width_of_hyperbolic_range_eV": 0.0, "absorption_of_a_small_sphere_in_water_um2_per_um3": {"400 to 700 nm": 22, "700 to 1350 nm": 6.7}, "mean_interband_ε2_from_800_to_2500_nm": 29}, "ground_state": {"method": "r²SCAN", "program": "dft", "energy_above_hull_meV_per_atom": 45, "magnetic_order": "none"}, "notes_on_the_results": {"notes": ["The free electrons' plasma energy is 3.12 eV (3.7 along b, 3.6 at 48° from c and 1.7 at 24° from a). The plasmon is given for light polarised in the direction in which the crystal conducts best. With the transitions between bands, the lowest plasmon lies at 2.18 eV, where that polarisation's ε₁ rises through zero and ε₂, with the free electrons' part, is 4.0. With such a loss a zero counts only if its width is under a fifth of its energy, and this one's width is 0.38 eV.", "Up to 8 eV, the mean ε₂ of the transitions between bands has a local peak of 11 at 3.1 eV. For light polarised in the direction in which the crystal conducts best, the ε₂ of the transitions between bands is already over 1 at 0.3 eV, the lowest energy that is looked at, so no onset is given. It is over 1 at the plasmon, so no clear window, in which it would stay under 1, opens there.", "At 633 nm, by axis, ε is −4.3 + 4.2i along b, −3.4 + 7.5i at 46° from c and 5.3 + 9.2i at 23° from a. Depending on the polarisation, the reflectance runs from 35 to 59%, a contrast of 24 points.", "Between 0.5 and 5 eV, a small sphere of it in water absorbs with its most prominent peak at 2.04 eV, where its cross-section for each volume is 32 μm² per μm³ and ε is −3.0 + 3.9i for the polarisation that absorbs most. By 5 eV that cross-section has risen further, to 56. The sphere's plasmon needs ε₁ near −3.5 and a small ε₂.", "From 3.39 eV to 5.57 eV, ε₁ is negative for one polarisation and positive for another, and that is the widest of several such stretches. But to count as hyperbolic it has to be larger in size than ε₂ in both, and no such range is 0.05 eV wide. Within that stretch it comes nearest at 5.26 eV, where ε is −1.3 + 6.1i at 56° from a and 1.8 + 8.2i at 33° from c."]}, "run_times": {"this_property": ["r²SCAN single point with independent-particle optics (12 atoms, 216 k-points, 182 bands, k·p interpolation between the k-points): 1.7 min on 16 vCPUs (Intel Xeon)."]}}